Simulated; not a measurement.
{"subject": "Diffusion of Ti along the Σ19 (116)[1-10] symmetric tilt boundary of Mo (bcc)", "series": ["Solutes and the host's own atoms diffusing along the Σ19 (116)[1-10] symmetric tilt boundary of Mo (bcc), in which the moving element changes", "Diffusion of Ti along grain boundaries of Mo (bcc), in which the boundary changes", "Diffusion of Ti along the Σ19 (116)[1-10] symmetric tilt boundary of metals, in which the host changes"], "method": "Plane-wave PAW r²SCAN, at a cutoff of 450 eV, with no spin–orbit coupling, zero-point energy, tunnelling or entropy. The periodic cell has 108 sites and one defect, 8.2 Å from its images. Its size is fixed, as are the atoms at its second boundary, 14.1 Å away. The perfect crystal's cell has 128 sites, and meshes that are about as dense. A learned potential proposed the defect's forms and the hops between them, some of several atoms at once, within about 4.5 Å of the boundary. An optimiser of ours then relaxed on r²SCAN's forces the forms that might be lowest, and the forms and saddles of the lowest routes, aiming at 0.03 eV/Å, on 6 k-points and with a Gaussian smearing of 0.25 eV. Those runs had no spin. It passed by those of the host's hops that the potential, corrected by the case's DFT results, put about 0.3 eV or more under their route's top. For some lesser hop it found only a path that stays under the route's top, and no saddle. Hops in which atoms pass from site to site in a ring round the cell were left out. Each relaxed hop was traced from end to end, in steps that move no atom by more than about 1 Å, so a short one may have no points but its ends and its top. No frequencies were calculated. Each energy is a single point on 32 k-points, with a search for lower electronic states, extrapolated from a smearing of 0.15 eV. There the program solves a few k-points and interpolates to the rest, and the search's trials take a coarser mesh. The other methods are such single points on r²SCAN's deciding structures, on 32 k-points, scaled to their own volume of Mo: PBEsol (330 eV, lengths × 0.9932) and RPBE (330 eV, lengths × 1.008). Lengths, charges and moments are r²SCAN's. A route is a chain of hops that carries Ti on without end, at least partly along the named direction, and its migration barrier is its highest point over that defect's lowest form. A guest and its vacancy or extra atom travel together, within about half the cell's width, so routes on which they part are left out. Each activation energy counts from the lowest state in its own cell, so where the boundary binds the mover it can have a higher one than the crystal and still carry more. An activation energy adds the cost of forming that defect from the lowest state of Ti in the same cell, with the host's atoms taken from or given to the perfect crystal.", "known_errors": "In random cases without a gap, a second search, twice as hard and on another potential, changed the easiest direction's value by 0.03 eV on average (2% of the mean value), and by over 0.1 eV in 4 of 32, and the other direction's by 0.02 eV on average (1% of the mean value), and by over 0.1 eV in 3 of 32. In tests, mostly of metals' grain boundaries, a new search in a cell of about twice the area changed the easiest direction's value by 0.15 eV on average (8% of the mean value), and by over 0.1 eV in 7 of 12, and the other direction's by 0.13 eV on average (6% of the mean value), and by over 0.1 eV in 3 of 11. One ordered boundary or interface at 0 K isn't a real one, which is more disordered and has many routes.", "lab_check": "This sort missed its lab check, of activation energies in metals. Differences between guests in one metal were off by 0.41 eV, or 148% of their measured size. Differences between metals' self-diffusion were off by 0.50 eV, or 54% of their measured size. Most guests' measurements are of the triple product, which includes segregation, and were compared with the route's top over the guest in the perfect crystal. The median of three of our higher-energy boundaries stood for a polycrystal. Each was taken in its easiest direction, though a real polycrystal needs the harder ones too.", "clean_boundary": {"method": "r²SCAN", "crystal": "bcc", "sigma": 19, "disorientation_deg": 26.53, "energy_J_m2": 2.155, "excess_volume_A": 0.3, "work_of_separation_J_m2": 4.65, "roomiest_hole_radius_A": 2.23, "roomiest_hole_radius_in_the_bulk_A": 1.76, "repeat_in_coincidence_cells": 1, "found_by": "A search of 2,052 trials on interatomic potentials, ranked by the learned PET-MAD, varied the grains' slide, the boundary's number of atoms and its repeat, at the crystal's composition. r²SCAN relaxed the lowest candidates, and this is the lowest of those that ended soundly, or the simplest that ties with it. Another form lies within 3% of its energy."}, "doubts": ["Some of these results are doubtful; see the notes after them."], "in_the_perfect_crystal": [{"defect": "Ti on a site", "searched": {"PET-MAD": {"starts": 5, "forms": 1}, "r²SCAN": {"forms": 1}}, "forms": [{"form": "A", "Ti": {"neighbours_A": {"Mo": [2.74, 2.74, 2.74, 2.74, 2.74, 2.74, 2.74, 2.74, 3.14, 3.14, 3.14, 3.14, 3.14, 3.14]}, "next_atom_beyond_those_A": 4.46, "Voronoi_volume_A3": 15.8, "from_the_nearest_Mo_site_A": 0.0, "Bader_charge_e": 1.2}, "over_the_lowest_form_eV": {"r²SCAN": 0.0}}], "lowest_form_over_the_lowest_state_of_Ti_here_eV": {"r²SCAN": 0.0, "PBEsol": 0.0, "RPBE": 0.0}}, {"defect": "Ti in place of Mo, with one Mo vacancy", "searched": {"PET-MAD": {"starts": 25, "forms": 8, "paths": 19}, "r²SCAN": {"forms": 7, "paths": 3}}, "forms": [{"form": "A", "Ti": {"neighbours_A": {"Mo": [2.74, 2.74, 2.74, 2.74, 2.74, 2.74, 2.75, 2.75, 3.14, 3.14, 3.14, 3.14, 3.15, 3.15]}, "next_atom_beyond_those_A": 4.46, "Voronoi_volume_A3": 15.8, "from_the_nearest_Mo_site_A": 0.0, "Bader_charge_e": 1.21}, "emptiest_Mo_site_before_it_was_emptied": {"neighbours_A": {"Mo": [2.73, 2.73, 2.73, 2.73, 2.73, 2.73, 2.73, 2.73, 3.15, 3.15, 3.15, 3.15, 3.15, 3.15]}, "next_atom_beyond_those_A": 4.46, "Voronoi_volume_A3": 15.6}, "nearest_atom_to_that_site_now_A": 2.71, "Ti_to_that_A": 6.86, "over_the_lowest_form_eV": {"r²SCAN": 0.0}}, {"form": "B", "Ti": {"neighbours_A": {"Mo": [2.74, 2.74, 2.74, 2.74, 2.74, 2.74, 2.74, 2.74, 3.14, 3.14, 3.14, 3.14, 3.17, 3.17]}, "next_atom_beyond_those_A": 4.46, "Voronoi_volume_A3": 15.8, "from_the_nearest_Mo_site_A": 0.0, "Bader_charge_e": 1.19}, "emptiest_Mo_site_before_it_was_emptied": {"neighbours_A": {"Mo": [2.73, 2.73, 2.73, 2.73, 2.73, 2.73, 2.73, 2.73, 3.15, 3.15, 3.15, 3.15, 3.15, 3.15]}, "next_atom_beyond_those_A": 4.46, "Voronoi_volume_A3": 15.6}, "nearest_atom_to_that_site_now_A": 2.71, "Ti_to_that_A": 6.3, "over_the_lowest_form_eV": {"r²SCAN": 0.02}}, {"form": "C", "Ti": {"neighbours_A": {"Mo": [2.74, 2.74, 2.74, 2.74, 2.74, 2.74, 2.75, 2.75, 3.13, 3.13, 3.13, 3.13, 3.15, 3.15]}, "next_atom_beyond_those_A": 4.45, "Voronoi_volume_A3": 15.8, "from_the_nearest_Mo_site_A": 0.01, "Bader_charge_e": 1.21}, "emptiest_Mo_site_before_it_was_emptied": {"neighbours_A": {"Mo": [2.73, 2.73, 2.73, 2.73, 2.73, 2.73, 2.73, 2.73, 3.15, 3.15, 3.15, 3.15, 3.15, 3.15]}, "next_atom_beyond_those_A": 4.46, "Voronoi_volume_A3": 15.6}, "nearest_atom_to_that_site_now_A": 2.7, "Ti_to_that_A": 4.45, "over_the_lowest_form_eV": {"r²SCAN": 0.05}}, {"form": "D", "Ti": {"neighbours_A": {"Mo": [2.72, 2.72, 2.72, 2.76, 2.76, 2.76, 2.82, 3.09, 3.09, 3.09, 3.18, 3.18, 3.18]}, "next_atom_beyond_those_A": 4.36, "Voronoi_volume_A3": 17.5, "from_the_nearest_Mo_site_A": 0.09, "Bader_charge_e": 1.21}, "emptiest_Mo_site_before_it_was_emptied": {"neighbours_A": {"Mo": [2.73, 2.73, 2.73, 2.73, 2.73, 2.73, 2.73, 2.73, 3.15, 3.15, 3.15, 3.15, 3.15, 3.15]}, "next_atom_beyond_those_A": 4.46, "Voronoi_volume_A3": 15.6}, "nearest_atom_to_that_site_now_A": 2.64, "Ti_to_that_A": 2.64, "over_the_lowest_form_eV": {"r²SCAN": 0.14}}], "lowest_form_over_the_lowest_state_of_Ti_here_eV": {"r²SCAN": 3.07, "PBEsol": 2.99, "RPBE": 2.77}, "main_hops": [{"hop": 1, "between_forms": ["D", "D"], "atoms_that_move_A": [["Ti", 2.55]], "Ti_at_the_top": {"neighbours_A": {"Mo": [2.69, 2.69, 2.69, 2.69, 2.69, 2.69]}, "next_atom_beyond_those_A": 3.38, "Voronoi_volume_A3": 19.6, "Bader_charge_e": 1.18}, "top_over_its_two_ends_eV": {"r²SCAN": [1.12, 1.12]}, "top_over_the_lowest_form_eV": {"r²SCAN": 1.26}}, {"hop": 2, "between_forms": ["C", "D"], "atoms_that_move_A": [["Mo", 2.68]], "Mo_at_the_top": {"neighbours_A": {"Mo": [2.65, 2.65, 2.66, 2.69, 2.69, 2.7]}, "next_atom_beyond_those_A": 3.22, "Voronoi_volume_A3": 19.3, "Bader_charge_e": 0.09}, "top_over_its_two_ends_eV": {"r²SCAN": [1.44, 1.35]}, "top_over_the_lowest_form_eV": {"r²SCAN": 1.49}}], "lowest_route_in_any_direction": {"hops_in_a_repeat": 7, "repeat_A": 2.74, "highest_hop": 2, "migration_barrier_eV": {"r²SCAN": 1.49, "PBEsol": 1.4, "RPBE": 1.32}}}, {"defect": "Ti as an interstitial, or on a site beside an interstitial Mo atom", "not_calculated": "The learned potential put this defect's forms, and any routes that it found, over 1 eV above another's."}], "at_the_boundary": [{"defect": "Ti on a site", "searched": {"PET-MAD": {"starts": 33, "forms": 17}, "r²SCAN": {"forms": 2}}, "forms": [{"form": "A", "Ti": {"height_A": 0.75, "neighbours_A": {"Mo": [2.61, 2.84, 2.97, 2.97, 3.03, 3.1, 3.1, 3.12, 3.26, 3.26, 3.28, 3.28, 3.51, 3.51, 3.52, 3.53]}, "next_atom_beyond_those_A": 3.94, "Voronoi_volume_A3": 20.1, "from_the_nearest_Mo_site_A": 0.29, "Bader_charge_e": 1.26}, "over_the_lowest_form_eV": {"r²SCAN": 0.0}}], "lowest_form_over_the_lowest_state_of_Ti_here_eV": {"r²SCAN": 0.0, "PBEsol": 0.0, "RPBE": 0.0}}, {"defect": "Ti in place of Mo, with one Mo vacancy", "searched": {"PET-MAD": {"starts": 292, "forms": 279, "paths": 1142}, "r²SCAN": {"forms": 39, "paths": 20, "further_tops_looked_at": 33}}, "forms": [{"form": "A", "Ti": {"height_A": 0.94, "neighbours_A": {"Mo": [2.85, 2.97, 2.97, 3.04, 3.1, 3.1, 3.2, 3.2, 3.2, 3.2, 3.27, 3.28, 3.32, 3.32, 3.54]}, "next_atom_beyond_those_A": 3.87, "Voronoi_volume_A3": 21.0, "from_the_nearest_Mo_site_A": 0.78, "Bader_charge_e": 1.28}, "emptiest_Mo_site_before_it_was_emptied": {"height_A": 0.89, "neighbours_A": {"Mo": [2.59, 2.62, 2.63, 2.63, 2.64, 2.64, 2.76, 2.81, 2.97, 3.21, 3.21]}, "next_atom_beyond_those_A": 3.73, "Voronoi_volume_A3": 15.7}, "nearest_atom_to_that_site_now_A": 2.11, "Ti_to_that_A": 2.11, "over_the_lowest_form_eV": {"r²SCAN": 0.0}}, {"form": "B", "Ti": {"height_A": 0.51, "neighbours_A": {"Mo": [2.95, 3.03, 3.03, 3.09, 3.12, 3.12, 3.12, 3.19, 3.19, 3.21, 3.21, 3.22, 3.27, 3.27, 3.64, 3.76]}, "next_atom_beyond_those_A": 4.35, "Voronoi_volume_A3": 21.3, "from_the_nearest_Mo_site_A": 0.55, "Bader_charge_e": 1.28}, "emptiest_Mo_site_before_it_was_emptied": {"height_A": 0.49, "neighbours_A": {"Mo": [2.55, 2.56, 2.62, 2.63, 2.63, 2.65, 2.65, 2.83, 2.92, 3.11, 3.11]}, "next_atom_beyond_those_A": 4.13, "Voronoi_volume_A3": 14.7}, "nearest_atom_to_that_site_now_A": 2.3, "Ti_to_that_A": 2.37, "over_the_lowest_form_eV": {"r²SCAN": 0.02}}, {"form": "C", "Ti": {"height_A": 0.52, "neighbours_A": {"Mo": [3.01, 3.04, 3.06, 3.06, 3.1, 3.1, 3.14, 3.15, 3.22, 3.23, 3.23, 3.23, 3.25, 3.25, 3.69, 3.72]}, "next_atom_beyond_those_A": 4.48, "Voronoi_volume_A3": 21.4, "from_the_nearest_Mo_site_A": 0.55, "Bader_charge_e": 1.28}, "emptiest_Mo_site_before_it_was_emptied": {"height_A": 0.49, "neighbours_A": {"Mo": [2.55, 2.56, 2.62, 2.63, 2.63, 2.65, 2.65, 2.83, 2.92, 3.11, 3.11]}, "next_atom_beyond_those_A": 4.13, "Voronoi_volume_A3": 14.7}, "nearest_atom_to_that_site_now_A": 2.37, "Ti_to_that_A": 2.37, "host_atoms_well_off_their_sites": 1, "over_the_lowest_form_eV": {"r²SCAN": 0.07}}, {"form": "D", "Ti": {"height_A": 0.88, "neighbours_A": {"Mo": [2.61, 2.64, 2.66, 2.66, 2.66, 2.66, 2.7, 2.72, 2.91, 3.18, 3.18]}, "next_atom_beyond_those_A": 3.7, "Voronoi_volume_A3": 15.5, "from_the_nearest_Mo_site_A": 0.04, "Bader_charge_e": 1.05}, "emptiest_Mo_site_before_it_was_emptied": {"height_A": 0.89, "neighbours_A": {"Mo": [2.59, 2.62, 2.63, 2.63, 2.64, 2.64, 2.76, 2.81, 2.97, 3.21, 3.21]}, "next_atom_beyond_those_A": 3.73, "Voronoi_volume_A3": 15.7}, "nearest_atom_to_that_site_now_A": 2.19, "Ti_to_that_A": 4.46, "host_atoms_well_off_their_sites": 1, "over_the_lowest_form_eV": {"r²SCAN": 0.61}}, {"form": "E", "Ti": {"height_A": 1.03, "neighbours_A": {"Mo": [2.44, 2.59, 2.64, 2.64, 2.65, 2.66, 2.66, 2.79, 2.82, 3.06, 3.06]}, "next_atom_beyond_those_A": 4.05, "Voronoi_volume_A3": 14.3, "from_the_nearest_Mo_site_A": 0.34, "Bader_charge_e": 0.97}, "emptiest_Mo_site_before_it_was_emptied": {"height_A": 0.89, "neighbours_A": {"Mo": [2.59, 2.62, 2.63, 2.63, 2.64, 2.64, 2.76, 2.81, 2.97, 3.21, 3.21]}, "next_atom_beyond_those_A": 3.73, "Voronoi_volume_A3": 15.7}, "nearest_atom_to_that_site_now_A": 2.2, "Ti_to_that_A": 4.47, "host_atoms_well_off_their_sites": 2, "over_the_lowest_form_eV": {"r²SCAN": 0.76}}, {"form": "F", "Ti": {"height_A": 0.69, "neighbours_A": {"Mo": [2.5, 2.54, 2.67, 2.68, 2.68, 2.76, 2.96, 2.99, 3.04]}, "next_atom_beyond_those_A": 3.24, "Voronoi_volume_A3": 16.8, "from_the_nearest_Mo_site_A": 0.37, "Bader_charge_e": 1.02}, "emptiest_Mo_site_before_it_was_emptied": {"height_A": 0.49, "neighbours_A": {"Mo": [2.55, 2.56, 2.62, 2.63, 2.63, 2.65, 2.65, 2.83, 2.92, 3.11, 3.11]}, "next_atom_beyond_those_A": 4.13, "Voronoi_volume_A3": 14.7}, "nearest_atom_to_that_site_now_A": 2.27, "Ti_to_that_A": 2.27, "over_the_lowest_form_eV": {"r²SCAN": 0.77}}, {"form": "G", "Ti": {"height_A": 2.21, "neighbours_A": {"Mo": [2.54, 2.61, 2.63, 2.7, 2.75, 2.78, 3.01, 3.03, 3.14, 3.16]}, "next_atom_beyond_those_A": 3.37, "Voronoi_volume_A3": 17.1, "from_the_nearest_Mo_site_A": 0.12, "Bader_charge_e": 1.05}, "emptiest_Mo_site_before_it_was_emptied": {"height_A": 0.89, "neighbours_A": {"Mo": [2.59, 2.62, 2.63, 2.63, 2.64, 2.64, 2.76, 2.81, 2.97, 3.21, 3.21]}, "next_atom_beyond_those_A": 3.73, "Voronoi_volume_A3": 15.7}, "nearest_atom_to_that_site_now_A": 2.12, "Ti_to_that_A": 2.53, "host_atoms_well_off_their_sites": 2, "over_the_lowest_form_eV": {"r²SCAN": 0.91}}, {"form": "H", "Ti": {"height_A": 1.3, "neighbours_A": {"Mo": [2.46, 2.5, 2.63, 2.64, 2.67, 2.73, 2.93, 2.95, 3.01]}, "next_atom_beyond_those_A": 3.13, "Voronoi_volume_A3": 15.7, "from_the_nearest_Mo_site_A": 0.59, "Bader_charge_e": 1.02}, "emptiest_Mo_site_before_it_was_emptied": {"height_A": 2.27, "neighbours_A": {"Mo": [2.64, 2.64, 2.64, 2.68, 2.71, 2.71, 2.83, 2.92, 3.07, 3.17, 3.17, 3.19, 3.19]}, "next_atom_beyond_those_A": 3.83, "Voronoi_volume_A3": 16.2}, "nearest_atom_to_that_site_now_A": 1.53, "Ti_to_that_A": 2.31, "host_atoms_well_off_their_sites": 3, "over_the_lowest_form_eV": {"r²SCAN": 1.06}}], "main_hops": [{"hop": 1, "between_forms": ["G", "H"], "atoms_that_move_A": [["Ti", 2.2], ["Mo", 1.31]], "Ti_at_the_top": {"height_A": 1.74, "neighbours_A": {"Mo": [2.37, 2.42]}, "next_atom_beyond_those_A": 2.68, "Voronoi_volume_A3": 17.6, "Bader_charge_e": 0.99}, "top_over_its_two_ends_eV": {"r²SCAN": [0.7, 0.55]}, "top_over_the_lowest_form_eV": {"r²SCAN": 1.62}}, {"hop": 2, "between_forms": ["E", "H"], "atoms_that_move_A": [["Mo", 2.29], ["Mo", 1.22]], "Mo_at_the_top": {"height_A": 1.69, "neighbours_A": {"Mo": [2.37, 2.43, 2.63, 2.68, 2.87, 2.9]}, "next_atom_beyond_those_A": 3.17, "Voronoi_volume_A3": 17.3, "Bader_charge_e": -0.1}, "top_over_its_two_ends_eV": {"r²SCAN": [0.91, 0.61]}, "top_over_the_lowest_form_eV": {"r²SCAN": 1.67}}, {"hop": 3, "between_forms": ["F", "D"], "atoms_that_move_A": [["Mo", 3.01], ["Mo", 2.48], ["Mo", 2.28]], "Mo_at_the_top": {"height_A": 1.42, "neighbours_A": {"Mo": [2.39, 2.47, 2.57, 2.59]}, "next_atom_beyond_those_A": 2.9, "Voronoi_volume_A3": 17.1, "Bader_charge_e": -0.12}, "top_over_its_two_ends_eV": {"r²SCAN": [1.7, 1.86]}, "top_over_the_lowest_form_eV": {"r²SCAN": 2.47}}], "lowest_route_along_[1-10]": {"hops_in_a_repeat": 12, "repeat_A": {"[1-10]": 4.46, "[33-1]": 0.0}, "highest_hop": 2, "migration_barrier_eV": {"r²SCAN": 1.67, "PBEsol": 1.59, "RPBE": 1.64}}, "lowest_route_along_[33-1]": {"hops_in_a_repeat": 20, "repeat_A": {"[1-10]": 0.0, "[33-1]": 6.87}, "highest_hop": 3, "migration_barrier_eV": {"r²SCAN": 2.47, "PBEsol": 2.39, "RPBE": 2.37}}}, {"defect": "Ti as an interstitial, or on a site beside an interstitial Mo atom", "searched": {"PET-MAD": {"starts": 235, "forms": 134, "paths": 2770}, "r²SCAN": {"forms": 25, "paths": 20, "further_tops_looked_at": 145}}, "forms": [{"form": "A", "Ti": {"height_A": 0.49, "neighbours_A": {"Mo": [2.65, 3.0, 3.06, 3.13, 3.13, 3.14, 3.14, 3.2, 3.2, 3.21, 3.22, 3.34, 3.37, 3.37, 3.37, 3.38, 3.38]}, "next_atom_beyond_those_A": 3.81, "Voronoi_volume_A3": 20.3, "from_the_nearest_Mo_site_A": 0.55, "Bader_charge_e": 1.32}, "Mo_atom_farthest_off_a_site": {"height_A": 0.53, "neighbours_A": {"Mo": [2.48, 2.52, 2.56, 2.57, 2.75, 2.8, 2.82, 3.09, 3.11]}, "next_atom_beyond_those_A": 3.21, "Voronoi_volume_A3": 16.1, "from_the_nearest_Mo_site_A": 1.34}, "Ti_to_that_A": 3.21, "host_atoms_well_off_their_sites": 2, "over_the_lowest_form_eV": {"r²SCAN": 0.0}}, {"form": "B", "Ti": {"height_A": 0.28, "neighbours_A": {"Mo": [2.27, 2.31]}, "next_atom_beyond_those_A": 2.67, "Voronoi_volume_A3": 15.6, "from_the_nearest_Mo_site_A": 1.66, "Bader_charge_e": 0.93}, "over_the_lowest_form_eV": {"r²SCAN": 1.16}}], "main_hops": [{"hop": 1, "between_forms": ["B", "B"], "atoms_that_move_A": [["Ti", 1.96], ["Mo", 1.18]], "Ti_at_the_top": {"height_A": 0.66, "neighbours_A": {"Mo": [2.27, 2.55, 2.59, 2.59, 2.62, 2.66, 2.78]}, "next_atom_beyond_those_A": 3.09, "Voronoi_volume_A3": 15.4, "Bader_charge_e": 0.88}, "top_over_its_two_ends_eV": {"r²SCAN": [0.23, 0.23]}, "top_over_the_lowest_form_eV": {"r²SCAN": 1.39}}, {"hop": 2, "between_forms": ["B", "B"], "atoms_that_move_A": [["Ti", 2.49], ["Mo", 0.81]], "Ti_at_the_top": {"height_A": 0.22, "neighbours_A": {"Mo": [2.33, 2.52, 2.56, 2.6, 2.6, 2.62, 2.73, 3.09, 3.11]}, "next_atom_beyond_those_A": 3.56, "Voronoi_volume_A3": 15.3, "Bader_charge_e": 0.87}, "top_over_its_two_ends_eV": {"r²SCAN": [0.23, 0.23]}, "top_over_the_lowest_form_eV": {"r²SCAN": 1.39}}], "lowest_route_along_[1-10]": {"hops_in_a_repeat": 2, "repeat_A": {"[1-10]": 4.46, "[33-1]": 0.0}, "highest_hop": 2, "migration_barrier_eV": {"r²SCAN": 1.39, "PBEsol": 1.44, "RPBE": 1.5}}, "lowest_route_along_[33-1]": "None was finished."}], "result": {"in the perfect crystal": {"carried_in_r²SCAN_by": "Ti in place of Mo, with one Mo vacancy", "activation_energy_eV": {"r²SCAN": 4.56, "PBEsol": 4.38, "RPBE": 4.09}}, "along [1-10]": {"carried_in_r²SCAN_by": "Ti as an interstitial, or on a site beside an interstitial Mo atom", "activation_energy_eV": {"r²SCAN": 1.57, "PBEsol": 1.54, "RPBE": 1.59}}, "along [33-1]": {"carried_in_r²SCAN_by": "Ti in place of Mo, with one Mo vacancy", "activation_energy_eV": {"r²SCAN": 3.21, "PBEsol": 3.11, "RPBE": 3.05}}, "segregation_energy_eV_negative_if_bound": {"r²SCAN": -0.1, "PBEsol": -0.09, "RPBE": -0.11}, "easiest_top_over_the_lowest_state_in_the_perfect_crystal_eV": {"r²SCAN": 1.46, "PBEsol": 1.45, "RPBE": 1.48}, "easiest_direction_less_the_perfect_crystal_eV": {"r²SCAN": -2.99, "PBEsol": -2.84, "RPBE": -2.5}, "agreement": "The methods agree on the sign. In r²SCAN, PBEsol and RPBE the activation energy is lower along the boundary. They span 0.49 eV, or 16% of the largest.", "with_the_segregation_energy_counted": {"about": "That difference plus the segregation energy is the change in the activation energy of the flux of Ti, while it's dilute and in equilibrium with the perfect crystal. A strongly bound one soon fills its sites, and then gains less.", "easiest_direction_less_the_perfect_crystal_eV": {"r²SCAN": -3.1, "PBEsol": -2.93, "RPBE": -2.61}, "agreement": "The methods agree on the sign. In r²SCAN, PBEsol and RPBE that flux has a lower activation energy along the boundary. They span 0.49 eV, or 16% of the largest."}, "log10_rates": {"about": "The common logarithm of (kT/h) exp(−E/kT), per second, with that activation energy as E. The prefactor is assumed, and entropies and correlation are left out, so it may be off by a few powers of ten.", "at_100_C": {"easiest direction": {"r²SCAN": -8.3, "PBEsol": -7.9, "RPBE": -8.6, "spread": 0.7}, "perfect crystal": {"r²SCAN": -48.7, "PBEsol": -46.3, "RPBE": -42.3, "spread": 6.4}}, "at_400_C": {"easiest direction": {"r²SCAN": 1.4, "PBEsol": 1.6, "RPBE": 1.2, "spread": 0.4}, "perfect crystal": {"r²SCAN": -21.0, "PBEsol": -19.6, "RPBE": -17.5, "spread": 3.5}}}}, "structures": {"of": "Ti as an interstitial, or on a site beside an interstitial Mo atom, at the boundary, relaxed in r²SCAN", "cell_A": [[4.4559, 6.867, 0.0], [-4.4559, 6.867, 0.0], [0.0, 0.0, 28.1964]], "boundary_at_z_A": 14.1, "symbols": "Mo Mo Mo Mo Mo Mo Mo Mo Mo Mo Mo Mo Mo Mo Mo Mo Mo Mo Mo Mo Mo Mo Mo Mo Mo Mo Mo Mo Mo Mo Mo Mo Mo Mo Mo Mo Mo Mo Mo Mo Mo Mo Mo Mo Mo Mo Mo Mo Mo Mo Mo Mo Mo Mo Mo Mo Mo Mo Mo Mo Mo Mo Mo Mo Mo Mo Mo Mo Mo Mo Mo Mo Mo Mo Mo Mo Mo Mo Mo Mo Mo Mo Mo Mo Mo Mo Mo Mo Mo Mo Mo Mo Mo Mo Mo Mo Mo Mo Mo Mo Mo Mo Mo Mo Mo Mo Mo Mo Ti", "lowest_form_A": [[1.11, 2.81, 0.49], [3.34, 4.98, 0.5], [1.11, 0.24, 1.03], [3.34, 2.45, 1.87], [3.34, 0.03, 26.59], [1.11, 4.84, 27.13], [3.34, 2.54, 27.31], [1.11, 9.68, 0.49], [3.34, 11.85, 0.5], [1.11, 7.11, 1.03], [3.34, 9.32, 1.87], [3.34, 6.89, 26.59], [1.11, 11.71, 27.13], [3.34, 9.41, 27.31], [1.12, 4.7, 2.19], [3.34, 6.81, 2.62], [1.11, 2.08, 3.3], [3.34, 4.3, 3.71], [1.11, 6.46, 4.2], [3.34, 1.75, 4.78], [1.11, 3.93, 5.25], [3.34, 6.1, 5.73], [1.12, 1.39, 6.28], [3.34, 3.57, 6.77], [1.11, 5.74, 7.27], [3.34, 1.04, 7.8], [1.12, 3.21, 8.3], [3.34, 5.38, 8.8], [1.12, 0.69, 9.31], [3.34, 2.86, 9.83], [1.11, 5.02, 10.28], [3.34, 0.34, 10.85], [1.12, 2.49, 11.36], [3.34, 4.72, 11.84], [1.03, 6.87, 12.33], [3.34, 2.13, 12.92], [1.06, 4.33, 13.2], [3.34, 4.08, 14.63], [2.1, 6.53, 14.63], [1.06, 4.36, 16.06], [3.34, 2.15, 16.33], [1.2, 0.04, 16.94], [3.34, 4.77, 17.41], [1.12, 2.54, 17.9], [3.34, 0.4, 18.4], [1.11, 5.08, 18.98], [3.34, 2.92, 19.42], [1.12, 0.75, 19.95], [3.34, 5.45, 20.44], [1.12, 3.28, 20.96], [3.34, 1.11, 21.44], [1.11, 5.82, 22.0], [3.34, 3.65, 22.48], [1.11, 1.48, 22.98], [3.34, 6.18, 23.5], [1.11, 4.02, 24.02], [3.34, 1.82, 24.45], [1.11, 6.55, 25.07], [3.34, 4.42, 25.53], [1.11, 2.18, 25.95], [1.12, 11.57, 2.19], [3.34, 13.68, 2.62], [1.12, 8.95, 3.3], [3.34, 11.17, 3.72], [1.11, 13.32, 4.2], [3.34, 8.61, 4.78], [1.12, 10.8, 5.25], [3.34, 12.97, 5.73], [1.12, 8.26, 6.28], [3.34, 10.43, 6.78], [1.12, 12.61, 7.27], [3.34, 7.9, 7.81], [1.11, 10.08, 8.3], [3.34, 12.24, 8.79], [1.11, 7.55, 9.31], [3.34, 9.7, 9.84], [1.12, 11.89, 10.28], [3.34, 7.19, 10.86], [1.12, 9.36, 11.36], [3.34, 11.55, 11.8], [1.2, 13.74, 12.33], [3.34, 8.82, 12.96], [1.17, 11.2, 13.2], [3.34, 10.72, 14.63], [1.01, 8.81, 14.63], [1.22, 1.94, 14.63], [1.18, 11.23, 16.06], [3.34, 8.85, 16.3], [1.03, 6.91, 16.93], [3.34, 11.6, 17.45], [1.11, 9.4, 17.9], [3.34, 7.24, 18.39], [1.12, 11.94, 18.98], [3.34, 9.76, 19.41], [1.11, 7.61, 19.95], [3.34, 12.31, 20.45], [1.11, 10.15, 20.96], [3.34, 7.97, 21.44], [1.12, 12.69, 22.0], [3.34, 10.51, 22.47], [1.12, 8.35, 22.98], [3.34, 13.05, 23.5], [1.12, 10.89, 24.02], [3.34, 8.69, 24.44], [1.11, 13.42, 25.07], [3.34, 11.28, 25.53], [1.11, 9.04, 25.95], [0.13, -0.34, 14.63], [3.34, 13.37, 14.59]], "top_of_the_easiest_route_A": [[1.11, 2.81, 0.49], [3.34, 4.98, 0.5], [1.11, 0.24, 1.03], [3.34, 2.45, 1.87], [3.34, 0.03, 26.59], [1.11, 4.84, 27.13], [3.34, 2.54, 27.31], [1.11, 9.68, 0.49], [3.34, 11.85, 0.5], [1.11, 7.11, 1.03], [3.34, 9.32, 1.87], [3.34, 6.89, 26.59], [1.11, 11.71, 27.13], [3.34, 9.41, 27.31], [1.11, 4.7, 2.18], [3.34, 6.8, 2.62], [1.11, 2.07, 3.3], [3.34, 4.28, 3.71], [1.11, 6.43, 4.2], [3.34, 1.72, 4.77], [1.11, 3.9, 5.24], [3.34, 6.07, 5.72], [1.11, 1.35, 6.27], [3.34, 3.52, 6.77], [1.11, 5.69, 7.25], [3.34, 0.98, 7.8], [1.11, 3.14, 8.29], [3.34, 5.32, 8.77], [1.11, 0.6, 9.31], [3.34, 2.78, 9.84], [1.11, 4.92, 10.22], [3.31, 0.26, 10.84], [1.11, 2.33, 11.36], [3.35, 4.63, 11.77], [1.11, 6.85, 12.06], [3.39, 1.94, 13.08], [1.11, 4.09, 13.06], [3.32, 4.11, 14.56], [1.12, 1.89, 14.61], [3.5, 6.64, 15.3], [1.12, 4.38, 16.03], [3.34, 2.21, 16.36], [1.12, 0.08, 16.84], [3.35, 4.8, 17.47], [1.12, 2.6, 17.89], [3.34, 0.44, 18.4], [1.12, 5.14, 18.97], [3.35, 2.96, 19.43], [1.12, 0.79, 19.93], [3.34, 5.5, 20.46], [1.12, 3.32, 20.96], [3.34, 1.15, 21.45], [1.12, 5.87, 22.0], [3.34, 3.69, 22.48], [1.12, 1.51, 22.98], [3.34, 6.21, 23.51], [1.12, 4.05, 24.02], [3.34, 1.84, 24.45], [1.12, 6.57, 25.07], [3.34, 4.43, 25.54], [1.12, 2.19, 25.94], [1.11, 11.56, 2.18], [3.34, 13.66, 2.62], [1.11, 8.93, 3.29], [3.34, 11.15, 3.71], [1.11, 13.3, 4.2], [3.34, 8.58, 4.77], [1.11, 10.77, 5.24], [3.34, 12.94, 5.72], [1.11, 8.22, 6.26], [3.34, 10.39, 6.77], [1.11, 12.56, 7.26], [3.34, 7.84, 7.8], [1.11, 10.02, 8.29], [3.34, 12.19, 8.77], [1.11, 7.5, 9.26], [3.34, 9.65, 9.84], [1.11, 11.84, 10.29], [3.37, 7.12, 10.84], [1.11, 9.32, 11.36], [3.33, 11.49, 11.77], [1.11, 13.67, 12.46], [3.3, 8.81, 13.08], [1.12, 11.16, 13.2], [3.38, 10.97, 14.56], [1.12, 8.86, 14.77], [3.2, 13.51, 15.3], [1.12, 11.27, 16.0], [3.35, 9.08, 16.36], [1.12, 6.98, 16.96], [3.34, 11.67, 17.47], [1.12, 9.47, 17.92], [3.35, 7.31, 18.41], [1.12, 12.01, 18.96], [3.34, 9.83, 19.43], [1.12, 7.66, 19.95], [3.35, 12.36, 20.46], [1.12, 10.2, 20.97], [3.35, 8.02, 21.45], [1.12, 12.73, 22.0], [3.35, 10.56, 22.48], [1.12, 8.38, 22.98], [3.34, 13.08, 23.51], [1.12, 10.92, 24.02], [3.34, 8.71, 24.45], [1.12, 13.43, 25.07], [3.34, 11.3, 25.54], [1.12, 9.05, 25.95], [1.12, 6.28, 14.32]]}, "notes_on_the_results": {"doubts": ["For Ti in place of Mo, with one Mo vacancy, at the boundary: in this narrow cell it can travel through its periodic image, by a closed row of displaced atoms or by leaving a part of itself behind, which is no lone defect's route. Such forms, and the hops whose proposed paths do so, were set aside. ", "For Ti in place of Mo, with one Mo vacancy, at the boundary: at its highest point along [1-10] the two sides have sheared by 0.4 Å, which one defect couldn't do to a wide boundary, so that barrier may depend on the cell's width.", "For Ti in place of Mo, with one Mo vacancy, at the boundary: at its highest point along [33-1] the two sides have sheared by 0.6 Å, which one defect couldn't do to a wide boundary, so that barrier may depend on the cell's width.", "For Ti in place of Mo, with one Mo vacancy, at the boundary: its highest hop along [33-1] moves 3 atoms at once, by 7.8 Å in all, in a cell only 8.2 Å wide, so its barrier may depend on that width."]}, "run_times": ["search for forms and paths on the learned potential PET-MAD, 48 runs (107 to 129 atoms): 2 to 3,904 s each on 8 vCPUs (AMD EPYC, Intel Xeon).", "search for forms and paths on the learned potential PET-MAD, 4 runs (107 to 109 atoms): 559 to 4,084 s each on 16 vCPUs (AMD EPYC, Intel Xeon).", "force constants on the learned potential PET-MAD, from which DFT's optimiser starts, 33 runs (107 to 109 atoms): 25 to 211 s each on 8 vCPUs (AMD EPYC, Intel Xeon).", "r²SCAN relaxations of forms, paths and saddles in the DFT code, 52 runs (107 to 109 atoms): 12 to 498 s each on one H100.", "r²SCAN single point, with a search for lower electronic states, in the DFT code, 17 runs (107 to 127 atoms): 35 to 49 s each on one H100.", "PBEsol stresses of the perfect crystal, for its lattice, in the DFT code (1 atoms): 5 s on 16 vCPUs (AMD EPYC).", "PBEsol single point, with a search for lower electronic states, in the DFT code, 10 runs (107 to 109 atoms): 478 to 717 s each on 8 vCPUs (AMD EPYC 9755).", "RPBE stresses of the perfect crystal, for its lattice, in the DFT code (1 atoms): 4 s on 16 vCPUs (AMD EPYC).", "RPBE single point, with a search for lower electronic states, in the DFT code, 10 runs (107 to 109 atoms): 500 to 759 s each on 8 vCPUs (AMD EPYC 9755).", "r²SCAN single point, with a search for lower electronic states, in the DFT code, 7 runs (108 to 128 atoms): 33 to 42 s each on one H200.", "r²SCAN relaxations of forms, paths and saddles in the DFT code, 8 runs (127 to 128 atoms): 226 to 912 s each on 8 vCPUs (AMD EPYC).", "PBEsol single point, with a search for lower electronic states, in the DFT code (128 atoms): 35 s on one H200.", "RPBE single point, with a search for lower electronic states, in the DFT code (128 atoms): 23 s on one H200.", "PBEsol single point, with a search for lower electronic states, in the DFT code, 4 runs (127 to 128 atoms): 105 to 200 s each on 16 vCPUs (AMD EPYC).", "RPBE single point, with a search for lower electronic states, in the DFT code, 4 runs (127 to 128 atoms): 136 to 144 s each on 16 vCPUs (AMD EPYC).", "r²SCAN single point, with a search for lower electronic states, in the DFT code (128 atoms): 265 s on 16 vCPUs (AMD EPYC)."]}